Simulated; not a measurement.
{"formula": "BiO(IO3)", "space_group": "Pca2_1", "property": "large polarons", "method": {"name": "r²SCAN+rVV10, by Fröhlich's model and Feynman's solution of it, from the band masses, the Born charges and the vibrations at Γ, with the response to a field in r²SCAN", "program": "dft", "known_error": "In our tests on six simple semiconductors and halides, the electrons' coupling lay within 20% of the value that follows from measurements in five (listed by Devreese, arXiv:cond-mat/0004497) and was half of it in CuCl (whose measured phonon we took from memory), and holes, edges of d or f bands and compounds of Pb, Bi or Po weren't tested."}, "notes": ["Spin–orbit coupling is left out. Where an edge is made of the levels of Bi or I, other than s levels, it can change that carrier's mass severalfold, and the other values change with the mass.", "Masses are in electron masses, at the polar phonons' energy from each band edge, and α is the Fröhlich coupling. The model leaves out short-range forces, which can trap a carrier whatever its α.", "Here k is in the reciprocal vectors of the cell that is given.", "The remaining notes are on the crystal's structure and ground state.", "Without spin–orbit coupling, a wide gap in r²SCAN+rVV10 of an oxide of Bi is typically within about 10% of the measured edge of absorption.", "With spin–orbit coupling a gap in r²SCAN+rVV10 is usually too narrow, so it needn't be nearer the real one than the gap without."], "values": {"electron_frohlich_coupling": 2.01, "electron_polaron_binding_meV": 92, "electron_polaron_mass_m_e": 0.74, "hole_frohlich_coupling": 6.06, "hole_polaron_binding_meV": null, "hole_polaron_mass_m_e": null, "mean_longitudinal_polar_phonon_meV": 45}, "structure": {"cell": {"a": 5.621, "b": 11.016, "c": 5.702}, "sites": [["Bi", "4a", 0.016, 0.1102, 0], ["I", "4a", 0.0021, 0.368, 0.4776], ["O", "4a", 0.1177, 0.2189, 0.3859], ["O", "4a", 0.1531, 0.7017, 0.227], ["O", "4a", 0.2398, 0.001, 0.7359], ["O", "4a", 0.2418, 0.4315, 0.1342]], "relaxed_in": "r²SCAN+rVV10", "starting_structure": "a measured one from the Crystallography Open Database"}, "ground_state": {"method": "r²SCAN+rVV10", "program": "dft", "energy_above_hull_meV_per_atom": 0, "magnetic_order": "none"}, "notes_on_the_results": {"notes": ["ε∞ is 5.34 and ε₀ is 28.3, and 1/ε∞ − 1/ε₀, as a mean over directions, is 0.151. The longitudinal polar modes that screen most lie between 12 and 95 meV. One mean stands for them only roughly.", "Electrons, at the zone-boundary point k = (0, 0.5, 0): the conductivity mass is 0.49, and α uses ⟨√m⟩² = 0.51. Summed over the polar modes, α is 2.01, and with a mean phonon of 45 meV the length √(ħ/2mω) is 12.9 Å. The polaron is bound by 92.3 meV, and its mass is 0.74. By direction and band, the masses run from about 0.33 to 1.0 or more, so one mass stands for them only roughly.", "Holes, at a point near k = (0.41, 0.49, 0): the conductivity mass is 4.2, and α uses ⟨√m⟩² = 4.6. Summed over the polar modes, α is 6.06, and with a mean phonon of 45 meV the length √(ħ/2mω) is 4.3 Å. The polaron is bound by 303 meV, and its mass is 39. With the band's anisotropy, the coupling adds to the polaron's mass, to first order, as α = 7.02 would in a round band. By direction and band, the masses run from about 2.6 to 20 or more, so one mass stands for them only roughly. The polaron's binding and mass count as no value, since so strongly coupled a carrier may well trap itself and hop, which a large polaron's model doesn't describe. The conductivity mass and the polaron's mass are unsure, since they depend on how the band is interpolated and averaged between the calculated directions. Another valley at a point near k = (0, 0.5, 0.41), 0.07 eV further from the gap, is left out.", "Each band within 0.12 eV of an edge is calculated out to 0.4 Å⁻¹ from it, and interpolated smoothly between the calculated directions. The conductivity mass is from the carriers' mean squared speed in those bands, by Boltzmann's weights. Their kT is set to two fifths of the phonons' energy, so that a parabolic band's current would be carried at that energy.", "For the coupling and the range of masses, a band is taken as a parabola in each direction, which understates α and the polaron's mass where it flattens further out. Where it doesn't reach the phonons' energy, the parabola is fitted where it comes nearest to that, and is rough. In the coupling, a split-off band counts by its Boltzmann factor at 300 K, or is left out if it's over 0.04 eV away and flat in some direction. A polaron's mass is the conductivity mass times the factor that Feynman's whole solution gives for the ellipsoid that best fits its band."]}, "run_times": {"this_property": ["r²SCAN+rVV10 finite-difference Γ-point phonons with their ground state (24 atoms, 24 k-points): 3.6 min on 16 vCPUs (Intel Xeon).", "r²SCAN DFPT permittivity and Born charges with their ground state (24 atoms, 24 k-points, further k-points of its own for the field's response): 59 s on 16 vCPUs (Intel Xeon).", "r²SCAN+rVV10 single point with band energies, 2 runs (24 atoms, 24 k-points): 37 s (bands at 56 k-points) and 92 s (bands at 197 k-points) on 16 vCPUs (Intel Xeon).", "r²SCAN+rVV10 single point with band energies, 2 runs (24 atoms, 24 k-points): 12 s (bands at 1 k-point) and 15 s (bands at 10 k-points) on 4 vCPUs (AMD EPYC).", "r²SCAN+rVV10 single point with band energies (24 atoms, 24 k-points, bands at 16 k-points): 23 s on 16 vCPUs (Intel Xeon).", "Together these used 1.9 vCPU-hours."]}}